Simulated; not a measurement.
{"formula": "CaRhPtAl5", "space_group": "Imm2", "property": "optical response and colour of a metal", "method": {"name": "r²SCAN", "program": "dft", "known_error": "In our tests on 21 metals, its reflectance near 633 nm missed the measured one by 4 percentage points in the median, but by 19 to 28 in copper, TiN and AuAl₂, and in an earlier test by 38 in VN."}, "notes": ["The spectrum is that of independent particles, without local fields or spin–orbit coupling. The free electrons' damping isn't calculated, but taken as 0.1 eV. The transitions between bands are smeared by 0.1 eV, and their lifetimes, which would smooth peaks and dips, are left out.", "A reflectance is a flat surface's at normal incidence, and the colour is that of its mirror reflection in daylight. They and ε are means over polarisations. The film is free-standing and has that mean ε, and the sunlight is AM1.5G. The sphere is far smaller than the wavelength, and a value for a range is a mean over photon energy.", "The lowest plasmon is taken as the first energy at which ε₁ rises through zero with an ε₂ under 2, or under 5 if that zero is sharp. The strongest peak of energy loss can lie far higher. Over 8 eV ε₁ often grazes zero, so the plasmon can be many eV wide, and another zero could have counted. Its energy hasn't been tested against measurement."], "structure": {"cell": {"a": 3.937, "b": 7.387, "c": 9.918}, "sites": [["Ca", "2a", 0, 0, 0], ["Rh", "2b", 0, 0.5, 0.2379], ["Pt", "2b", 0, 0.5, 0.7542], ["Al", "2b", 0, 0.5, 0.9989], ["Al", "4d", 0, 0.188, 0.6517], ["Al", "4d", 0, 0.194, 0.3438]], "relaxed_in": "r²SCAN", "starting_structure": "a calculated one from the Open Quantum Materials Database"}, "values": {"unscreened_plasma_energy_of_free_electrons_eV": 4.79, "least_unscreened_plasma_energy_over_polarisations_eV": 4.12, "polarisation_of_plasmon_and_onset": "along a", "lowest_plasmon_eV": 15.8, "interband_onset_eV": null, "reflectance_percent": {"450 nm": 53, "550 nm": 54, "633 nm": 58, "650 nm": 59}, "permittivity_at_633_nm": {"ε1": -5.8, "ε2": 16}, "interband_ε2": {"0.5 eV": 82, "0.75 eV": 44, "1 eV": 36, "1.25 eV": 33, "1.5 eV": 22, "2 eV": 15, "3 eV": 11, "5 eV": 6.5}, "plasmonic_quality_−ε1/ε2_at_633_nm": 0.37, "colour_CIELAB": {"L*": 79, "a*": 2, "b*": 2, "C*": 3}, "sunlight_absorbed_by_an_opaque_piece_percent": 36, "daylight_through_a_10_nm_film_percent": 30, "width_of_hyperbolic_range_eV": 0.0, "absorption_of_a_small_sphere_in_water_um2_per_um3": {"400 to 700 nm": 19, "700 to 1350 nm": 5.0}, "mean_interband_ε2_from_800_to_2500_nm": 40}, "ground_state": {"method": "r²SCAN", "program": "dft", "energy_above_hull_meV_per_atom": 89, "magnetic_order": "none"}, "notes_on_the_results": {"notes": ["The free electrons' plasma energy is 4.79 eV (5.7 along a, 4.1 along b and 4.5 along c). The plasmon is given for light polarised along a, where the crystal conducts best. With the transitions between bands, the lowest plasmon lies at 15.80 eV, where that polarisation's ε₁ rises through zero and ε₂, with the free electrons' part, is 0.61.", "For light polarised along a, the ε₂ of the transitions between bands is already over 1 at 0.3 eV, the lowest energy that is looked at, so no onset is given. A clear window, in which it stays under 1 just above the plasmon, is looked for only where the plasmon lies under 5 eV.", "At 633 nm, by axis, ε is −6.3 + 18i along a, −8.9 + 14i along b and −2.3 + 14i along c. Depending on the polarisation, it reflects 60% along a, 63% along b and 52% along c, a contrast of 12 points by the unrounded values.", "The absorption of a small sphere of it in water has no strong, clear peak between 0.5 and 5 eV, but rises to 84 μm² per μm³ by 5 eV. The sphere's plasmon needs ε₁ near −3.5 and a small ε₂.", "From 2.27 eV to 2.51 eV, ε₁ is negative for one polarisation and positive for another, and that is the widest of several such stretches. But to count as hyperbolic it has to be larger in size than ε₂ in both, and no such range is 0.05 eV wide. Within that stretch it comes nearest at 2.40 eV, where ε is −9.1 + 13i along a, −0.78 + 13i along b and 1.2 + 14i along c."]}, "run_times": {"this_property": ["r²SCAN single point with independent-particle optics (8 atoms, 540 k-points, 270-point k-mesh for the optics, 90 bands, k·p interpolation between the k-points): 68 s on 4 vCPUs (Intel Xeon)."]}}